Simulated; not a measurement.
{"material": "amorphous Hf₅₁Sc₃₂La₁₇ oxide", "family": "amorphous high-κ oxides", "design": {"base": "Hf", "second": "La", "second_percent": 17, "third": "Sc", "third_percent": 32, "fourth": null, "fourth_percent": 0, "nitrogen": 0}, "nominal_atomic_percent": {"Hf": 18.51, "La": 6.17, "O": 63.7, "Sc": 11.62}, "method": "One cell of this glass, which learned potentials quenched from the melt and DFT then relaxed. One cell's values scatter about the glass's. Springs kept the hot anions from pairing. So fast a quench leaves more disorder than a real glass has, and the composition may really crystallise or unmix. VASP then calculated the cells in r²SCAN+rVV10 at one k-point, without spin. A cell counts as relaxed if no force is over 0.15 eV/Å. A learned potential proposes how the ions follow a strain or a field, and directions in which it slides are pinned. That can leave one cell's modulus a fifth too high. The moduli are Voigt's averages, an upper bound. Neighbours are counted within 1.32 times the cation's usual distance to its three nearest anions, and their means are over the cations. The mean bond length averages each kind of bond's median. The formation energy is from the elements' crystals and molecules, whose runs had their own cutoff and k-meshes, with no correction. The electrons' responses are plain r²SCAN's. The spectrum is of independent electrons on a finer mesh, with the empty bands raised by HSE06's shift. Tauc's line is fitted where α is 30,000 to 200,000 per cm, and no gap is given where it ends well below the cells' lowest transitions. The index is at 633 nm, from ε∞ in a finite field, with that spectrum's dispersion.", "check_against_measurements": {"summary": "Against measurements on dense films and bulk glasses of oxides and oxynitrides, this method's mean error, and its root-mean-square error in a change, were: density 1% low and 5% (45 cases); Young's modulus 18% low and 21% (29 cases); index 1% high and 3% (34 cases); dielectric constant κ 3% low and 37% (76 cases); Tauc gap 13% low and 23% (31 cases, and 1 with no value). Over amorphous materials of all sorts, they were 1% high and 2% for 50 bond lengths, and 1% high and 13% for 53 coordination numbers. No formation energy or thermal conductivity was compared.", "properties": {"density": {"bar": "met", "least_change_taken_as_resolved": "12%"}, "Young's modulus": {"bar": "missed, with an error in a change of 21% (23% among films), against a bar of 11% and 64% for predicting no change", "least_change_taken_as_resolved": "26%"}, "refractive index": {"bar": "missed, with an error in a change of 4.1% among films, against a bar of 3.5% and 19% for predicting no change", "least_change_taken_as_resolved": "7%"}, "dielectric constant κ": {"bar": "missed, with an error in a change of 37% (45% among films), against a bar of 15% and 90% for predicting no change", "least_change_taken_as_resolved": "57%"}, "Tauc gap": {"bar": "missed, with an error in a change of 23%, against a bar of 9% and 39% for predicting no change", "least_change_taken_as_resolved": "26%"}, "mean bond length": {"bar": "missed, with an error in a change of 2.7% among films, against a bar of 2% and 22% for predicting no change", "least_change_taken_as_resolved": "4%"}, "mean coordination number": {"bar": "missed, with an error in a change of 13% (15% among films), against a bar of 10% and 69% for predicting no change", "least_change_taken_as_resolved": "17%"}}}, "atoms_in_the_cell": {"Hf": 19, "La": 6, "O": 65, "Sc": 12}, "density_g_per_cm3": 7.566, "youngs_modulus_gpa": 138.045, "mean_coordination": 6.459, "mean_bond_length_angstrom": 2.184, "formation_energy_ev_per_atom": -3.791, "static_dielectric_constant": 23.198, "refractive_index": 2.114, "tauc_gap_ev": 5.365, "bulk_modulus_gpa": 98.553, "shear_modulus_gpa": 54.496, "electronic_dielectric_constant": 4.337, "hse06_gap_between_levels_at_gamma_ev": 5.272, "failures": [], "structure_from_the_learned_potential": {"cubic_cell_side_angstrom": 10.852, "positions_angstrom": {"Hf": [[9.3, 10.688, 7.393], [10.754, 5.009, 5.048], [5.59, 0.926, 10.272], [8.896, 5.26, 7.711], [8.986, 7.291, 10.293], [1.731, 7.881, 3.54], [6.803, 4.851, 0.243], [0.588, 2.808, 7.686], [8.489, 10.42, 10.726], [1.748, 2.071, 4.208], [9.22, 2.167, 4.93], [9.715, 10.358, 3.215], [3.453, 3.951, 9.613], [3.363, 4.665, 5.748], [5.91, 9.785, 7.472], [7.03, 7.857, 1.972], [2.269, 4.912, 2.436], [0.651, 8.99, 0.294], [9.772, 5.308, 2.171]], "La": [[0.538, 2.028, 0.812], [2.638, 10.643, 9.038], [4.168, 7.332, 10.34], [1.258, 7.236, 7.647], [6.167, 10.742, 3.872], [8.137, 7.674, 5.327]], "O": [[1.493, 3.25, 9.613], [2.184, 1.57, 7.635], [1.743, 4.198, 4.373], [2.313, 2.68, 2.346], [7.916, 9.293, 7.182], [4.276, 4.591, 3.252], [5.489, 4.543, 5.709], [4.516, 0.897, 2.568], [10.841, 8.905, 4.016], [9.599, 3.88, 6.299], [0.296, 0.928, 3.137], [7.349, 6.299, 6.946], [5.69, 6.362, 1.147], [3.422, 4.432, 0.784], [7.285, 3.8, 7.884], [2.79, 6.821, 1.863], [6.413, 6.69, 3.67], [9.829, 9.786, 1.334], [4.107, 3.844, 7.691], [7.932, 9.132, 3.3], [5.225, 5.192, 9.692], [7.578, 0.321, 9.066], [7.374, 3.076, 4.661], [9.639, 10.818, 5.334], [8.246, 1.582, 6.732], [10.12, 3.576, 3.598], [8.247, 6.379, 1.242], [7.863, 5.772, 9.59], [5.423, 8.384, 8.724], [9.208, 1.456, 0.178], [10.635, 6.968, 0.574], [3.914, 6.45, 6.971], [4.23, 10.306, 10.845], [10.211, 1.354, 8.453], [8.98, 5.807, 3.947], [6.291, 3.58, 1.972], [10.096, 6.484, 6.325], [8.723, 3.975, 1.068], [3.73, 9.763, 6.97], [3.142, 6.427, 4.491], [0.265, 9.74, 7.363], [5.294, 8.779, 1.987], [0.618, 6.144, 3.282], [5.682, 0.841, 5.9], [7.52, 8.597, 0.12], [1.756, 9.226, 1.943], [8.348, 1.106, 3.26], [10.257, 6.419, 8.892], [6.846, 2.744, 10.411], [5.844, 8.883, 5.602], [9.947, 3.868, 8.957], [3.478, 2.645, 5.248], [1.799, 8.277, 5.615], [2.332, 5.745, 9.473], [9.775, 9.128, 9.703], [1.974, 8.44, 9.728], [3.629, 8.768, 3.732], [0.618, 4.495, 1.185], [1.136, 0.044, 10.743], [6.901, 0.36, 0.951], [1.372, 4.695, 6.789], [0.356, 2.055, 5.718], [4.983, 0.636, 8.401], [2.436, 0.31, 4.921], [4.134, 2.225, 10.639]], "Sc": [[4.482, 6.911, 2.95], [3.679, 10.047, 1.935], [7.814, 2.215, 1.494], [5.646, 5.432, 7.648], [6.306, 4.624, 3.856], [6.463, 2.699, 6.379], [0.863, 10.086, 5.543], [0.544, 5.096, 10.082], [3.698, 1.006, 6.385], [8.429, 2.395, 9.003], [3.91, 8.148, 5.74], [4.315, 2.869, 1.837]]}}, "structure_relaxed_by_dft": {"cubic_cell_side_angstrom": 10.84, "positions_angstrom": {"Hf": [[9.313, 10.655, 7.411], [10.738, 4.991, 5.041], [5.594, 0.915, 10.27], [8.889, 5.255, 7.703], [8.97, 7.288, 10.275], [1.722, 7.866, 3.54], [6.795, 4.838, 0.237], [0.585, 2.809, 7.674], [8.463, 10.407, 10.73], [1.727, 2.072, 4.186], [9.211, 2.155, 4.943], [9.695, 10.338, 3.224], [3.459, 3.933, 9.599], [3.361, 4.652, 5.722], [5.912, 9.81, 7.452], [7.018, 7.837, 1.966], [2.272, 4.908, 2.429], [0.639, 8.999, 0.282], [9.761, 5.317, 2.168]], "La": [[0.516, 2.038, 0.799], [2.666, 10.611, 9.018], [4.146, 7.312, 10.335], [1.278, 7.213, 7.628], [6.146, 10.717, 3.856], [8.122, 7.67, 5.325]], "O": [[1.492, 3.247, 9.602], [2.175, 1.565, 7.622], [1.735, 4.191, 4.361], [2.304, 2.683, 2.329], [7.908, 9.283, 7.178], [4.265, 4.583, 3.259], [5.487, 4.538, 5.701], [4.499, 0.897, 2.556], [10.825, 8.89, 4.015], [9.6, 3.857, 6.309], [0.28, 0.938, 3.13], [7.339, 6.283, 6.937], [5.685, 6.346, 1.145], [3.421, 4.433, 0.776], [7.277, 3.793, 7.881], [2.799, 6.816, 1.857], [6.408, 6.685, 3.673], [9.826, 9.801, 1.329], [4.109, 3.825, 7.669], [7.932, 9.114, 3.285], [5.221, 5.168, 9.676], [7.543, 0.315, 9.066], [7.378, 3.08, 4.67], [9.647, 10.799, 5.345], [8.236, 1.569, 6.741], [10.116, 3.559, 3.604], [8.235, 6.365, 1.23], [7.848, 5.767, 9.575], [5.382, 8.409, 8.699], [9.181, 1.461, 0.172], [10.616, 6.984, 0.585], [3.894, 6.446, 6.959], [4.228, 10.291, 10.837], [10.194, 1.356, 8.443], [8.962, 5.788, 3.943], [6.286, 3.582, 1.974], [10.078, 6.465, 6.323], [8.728, 3.964, 1.067], [3.723, 9.775, 6.934], [3.132, 6.416, 4.477], [0.289, 9.714, 7.37], [5.291, 8.775, 1.989], [0.616, 6.136, 3.286], [5.682, 0.827, 5.907], [7.511, 8.589, 0.13], [1.75, 9.192, 1.931], [8.328, 1.096, 3.277], [10.249, 6.417, 8.888], [6.837, 2.744, 10.41], [5.851, 8.884, 5.583], [9.933, 3.867, 8.957], [3.474, 2.644, 5.215], [1.806, 8.269, 5.601], [2.343, 5.734, 9.46], [9.75, 9.139, 9.677], [1.962, 8.423, 9.709], [3.629, 8.757, 3.726], [0.618, 4.502, 1.185], [1.155, 0.054, 10.727], [6.891, 0.367, 0.976], [1.369, 4.677, 6.782], [0.36, 2.048, 5.715], [4.973, 0.652, 8.396], [2.433, 0.311, 4.888], [4.142, 2.229, 10.625]], "Sc": [[4.482, 6.911, 2.952], [3.659, 10.028, 1.929], [7.804, 2.218, 1.514], [5.631, 5.428, 7.635], [6.314, 4.619, 3.86], [6.46, 2.692, 6.383], [0.871, 10.077, 5.547], [0.554, 5.097, 10.073], [3.684, 1.023, 6.362], [8.419, 2.395, 8.999], [3.923, 8.145, 5.731], [4.304, 2.867, 1.835]]}}, "run_times": ["melt and quench on the learned potential PET-MAD-S 1.6 (with VASP's single points, to correct its pressure), 6 runs (99 to 102 atoms): 7,744 to 9,690 s each on 4 vCPUs (AMD EPYC).", "r²SCAN+rVV10 relaxation in VASP, 6 runs (99 to 102 atoms): 639 to 3,854 s each on 16 vCPUs (AMD EPYC, Intel Xeon).", "r²SCAN response to a field in VASP, 4 runs (99 to 102 atoms): 2,729 to 5,316 s each on 16 vCPUs (AMD EPYC).", "r²SCAN+rVV10 force constants in VASP, 4 runs (99 to 102 atoms): 1,146 to 2,600 s each on 16 vCPUs (AMD EPYC).", "r²SCAN+rVV10 elastic constants in VASP, 5 runs (99 to 102 atoms): 1,391 to 3,482 s each on 16 vCPUs (AMD EPYC, Intel Xeon).", "HSE06 levels in VASP, 4 runs (99 to 102 atoms): 309 to 584 s each on 16 vCPUs (AMD EPYC).", "r²SCAN optical spectrum in VASP, 4 runs (99 to 102 atoms): 1,211 to 1,811 s each on 16 vCPUs (AMD EPYC).", "r²SCAN+rVV10 elastic constants in VASP, with no result: 2,197 s on 16 vCPUs (AMD EPYC)."]}